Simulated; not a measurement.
{"formula": "AgInMoO5", "space_group": "C2/c", "property": "Bader charges", "method": {"name": "r²SCAN, with Bader's analysis of the density", "program": "our DFT code", "known_error": "In our tests on over 100 crystals, our DFT code's and VASP's mean charges of an element differed by 0.01 e in the median, and by about 0.3 e at most, in perchlorates, where our DFT code's match a calculation with all the electrons."}, "notes": ["Sites are numbered by element in the order of the structure's list, and are given only where an element's atoms differ by 0.05 e or more.", "A Bader charge is not an oxidation state: in a salt it's usually smaller, and in an alloy it also counts how the atoms share the space.", "Our own script averages the atoms' charges, and gives any maximum of the density on a bond between two like atoms of a non-metal or metalloid to those atoms.", "The remaining notes are on the crystal's structure and ground state.", "r²SCAN puts Cu's and Ag's filled d levels too high, so such a compound's gap is typically 0.8 to 1.5 eV too narrow, and can close."], "caution": "The crystal's structure or ground state is in some doubt; see the notes after the results.", "values": {"mean_charges_e": {"Ag": 0.72, "In": 2.02, "Mo": 2.71, "O": -1.09}, "charges_of_unlike_sites_e": {"O1": -1.21, "O2": -1.05, "O3": -1.08}, "mean_basin_volumes_Å3": {"Ag": 20.0, "In": 11.9, "Mo": 11.0, "O": 15.3}}, "structure": {"cell": {"a": 7.357, "b": 9.338, "c": 7.461, "beta": 111.31}, "sites": [["Ag", "4e", 0, 0.3188, 0.25], ["In", "4a", 0, 0, 0], ["Mo", "4e", 0, 0.665, 0.25], ["O", "4e", 0, 0.0813, 0.25], ["O", "8f", 0.1025, 0.2207, 0.6234], ["O", "8f", 0.1816, 0.4436, 0.9167]], "relaxed_in": "r²SCAN", "starting_structure": "a calculated one from the Alexandria database"}, "ground_state": {"method": "r²SCAN", "program": "our DFT code", "energy_above_hull_meV_per_atom": 79, "magnetic_order": "none"}, "notes_on_the_results": {"notes": ["The remaining notes are on the crystal's structure and ground state.", "The crystal's relaxation moved far from the starting structure."]}, "run_times": {"this_property": ["Our DFT code, r²SCAN single point with Bader charges (16 atoms, 175 k-points): 12 s on 16 vCPUs (AMD EPYC)."]}}